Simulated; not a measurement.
{"formula": "Ba7BiSe5", "space_group": "Cmcm", "property": "magnetic ground state among collinear orders", "method": {"name": "r²SCAN+rVV10", "program": "dft", "known_error": "On metals with no moment on V to Ni or in an f shell in our tests, it told rightly whether a magnet has a net moment or is an antiferromagnet in 4 of 7, gave moments to 7 of 18 that have no magnetic order, and made weak magnets' moments several times too large. Its competing phases and elements may have used any of our builds. Put on one zero, their energies agreed within 0.13 meV per atom in nine of ten, but about one magnetic run in fifty ended in another state."}, "notes": ["The moments are spins alone, and a site's is that within a sphere whose radius is about 0.4 of its atom's shortest bond.", "A label such as Ba1 counts that element's sites, in the structure's order.", "The values with spin–orbit coupling rest on a further run, with no atom moved and the spins started along c. All the others leave it out.", "The polarisation is averaged over about 0.1 eV.", "r²SCAN+rVV10 can give a metal moments that are too large, or that the real one lacks, and can choose the wrong order."], "caution": "Some of these results are doubtful; see the notes after them.", "values": {"magnetic_order": "ferromagnetic", "kind_of_order_is_decided_in_this_method": false, "net_moment_μB_per_formula_unit": 0.98, "magnetisation_T": 0.023, "site_moments_μB": {"Ba1": 0.08, "Ba3": 0.05}, "with_spin_orbit": {"net_spin_moment_μB_per_formula_unit": 0.94}, "without_it_on_the_same_k_points": {"net_spin_moment_μB_per_formula_unit": 0.95}, "list_of_orders": [{"order": "parallel spins", "energy_meV_per_magnetic_atom": 0}, {"order": "no moments", "energy_meV_per_magnetic_atom": 65}]}, "structure": {"cell": {"a": 4.756, "b": 15.354, "c": 27.668}, "sites": [["Ba", "4c", 0, 0.4654, 0.25], ["Ba", "8f", 0, 0.0911, 0.6088], ["Ba", "8f", 0, 0.1798, 0.177], ["Ba", "8f", 0, 0.3641, 0.5349], ["Bi", "4c", 0, 0.7961, 0.25], ["Se", "4a", 0, 0, 0], ["Se", "8f", 0, 0.2727, 0.0724], ["Se", "8f", 0, 0.4565, 0.6406]], "relaxed_in": "r²SCAN+rVV10", "starting_structure": "a calculated one from the Alexandria database"}, "ground_state": {"method": "r²SCAN+rVV10", "program": "dft", "energy_above_hull_meV_per_atom": 27}, "notes_on_the_results": {"notes": ["By their coarse meshes of k-points, the list's energies can be several meV off.", "The magnetic order is undecided, since a rougher run with opposed spins, which are slight within the atomic spheres, ended near or below parallel spins and wasn't followed up. The values are for the lowest of the other states.", "No state is clearly lower than this one, of those found from five collinear starts. The list's distances and energies, per magnetic atom, are from rougher runs with fewer k-points, on the structure relaxed from parallel spins. With the two compared states relaxed and with the full k-points, the best other state lies 53 meV per magnetic atom higher. Most of the moment lies outside the spheres of the atoms that count as magnetic, so these energies aren't couplings between those atoms' spins. One rougher run, whose opposed spins are slight within the atomic spheres, ended 0.4 meV per magnetic atom below parallel spins, and isn't counted among the other states. So parallel spins may lead by less or not at all. The atoms that count as magnetic here are 3/7 of the Ba.", "It isn't a half-metal: the minority spin has a gap of 0.66 eV, but the Fermi level lies 0.08 eV above it.", "The ground state's bands, in r²SCAN+rVV10, touch or overlap only slightly, and that functional can close a real gap.", "Spin–orbit coupling takes the ground state's density of states at the Fermi level from 0.13 to 0.09 per eV per atom."]}}